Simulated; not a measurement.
{"formula": "C6H14F4N2O2Zr", "space_group": "P-1", "property": "effective masses", "method": {"name": "r²SCAN+rVV10 without spin–orbit coupling or phonons, as the bare bands' conductivity masses, averaged over each edge's carriers at 300 K", "program": "The DFT code and BoltzTraP2 26.3.1"}, "notes": ["A carrier's mass is the harmonic mean over directions.", "The distance to the next band is the least at one k-point, among the states within 0.1 eV of the edge.", "Values are capped at 50 mₑ. A heavier mass is only rough, and the interpolation's noise can make it far too light.", "Coordinates of k are in the reciprocal axes of the conventional cell.", "The remaining notes are on the crystal's structure and ground state.", "In a crystal of molecules, the gap in r²SCAN+rVV10 was typically 35 to 45% narrower than by G₀W₀ in our tests."], "values": {"electron_mass_mₑ": 13, "electron_masses_by_direction_mₑ": {"at 18° from [1−10]": 6.0, "at 18° from the normal to the ab plane": 18, "at 7° from [110]": "over 50"}, "electron_density_of_states_mass_mₑ": 12, "effective_density_of_conduction_states_at_300_K_per_cm3": 9.8e+20, "conduction_bottom_at": "near k = (0.21, 0.3, −0.68)", "distance_to_the_next_conduction_band_eV": 0.0, "hole_mass_mₑ": 8.5, "hole_masses_by_direction_mₑ": {"at 13° from [111]": 3.8, "at 20° from [01−1]": 17, "at 11° from a": 31}, "hole_density_of_states_mass_mₑ": 10, "effective_density_of_valence_states_at_300_K_per_cm3": 7.9e+20, "valence_top_at": "zone-boundary point k = (0, 0, 0.5)", "distance_to_the_next_valence_band_eV": 0.0}, "structure": {"cell": {"a": 8.153, "b": 8.672, "c": 9.556, "alpha": 96.1, "beta": 114.39, "gamma": 117.7}, "sites": [["N", "2i", 0.0547, 0.4051, 0.3616], ["N", "2i", 0.2521, 0.0108, 0.2342], ["H", "2i", 0.0214, 0.165, 0.408], ["H", "2i", 0.0486, 0.547, 0.2035], ["H", "2i", 0.0183, 0.7015, 0.473], ["H", "2i", 0.0155, 0.8497, 0.2858], ["H", "2i", 0.0349, 0.0896, 0.1387], ["H", "2i", 0.2226, 0.8436, 0.6877], ["H", "2i", 0.2629, 0.8617, 0.3902], ["H", "2i", 0.257, 0.0579, 0.4551], ["H", "2i", 0.2503, 0.1848, 0.0985], ["H", "2i", 0.297, 0.6192, 0.5948], ["H", "2i", 0.3019, 0.2736, 0.2988], ["H", "2i", 0.3524, 0.6484, 0.4322], ["H", "2i", 0.3687, 0.4814, 0.521], ["H", "2i", 0.3617, 1.0032, 0.0777], ["Zr", "2i", 0.4454, 0.6464, 0.0964], ["C", "2i", 0.0495, 0.7543, 0.5961], ["C", "2i", 0.0486, 0.5791, 0.779], ["C", "2i", 0.1929, 0.9403, 0.3488], ["C", "2i", 0.2073, 0.148, 0.1891], ["C", "2i", 0.282, 0.5487, 0.484], ["C", "2i", 0.3299, 0.9451, 0.1668], ["O", "2i", 0.2452, 0.6987, 0.8871], ["O", "2i", 0.3687, 0.8258, 0.2037], ["F", "2i", 0.1619, 0.4212, 0.0325], ["F", "2i", 0.3073, 0.13, 0.8897], ["F", "2i", 0.3937, 0.4959, 0.8691], ["F", "2i", 0.413, 0.3067, 0.6643]], "relaxed_in": "r²SCAN+rVV10", "starting_structure": "a measured one from the Crystallography Open Database"}, "ground_state": {"method": "r²SCAN+rVV10", "program": "dft", "energy_above_hull_meV_per_atom": 140, "magnetic_order": "none"}, "notes_on_the_results": {"notes": ["Electrons, whose edge lies at a point near k = (0.21, 0.3, −0.68): 5.95 mₑ at 18° from [1−10], 17.9 at 18° from the normal to the ab plane and 62 at 7° from [110], with a harmonic mean of 12.5. Their density-of-states mass, with all bands and valleys, is 11.5 mₑ. At the edge's own wavevector, the next band lies 0.20 eV higher. Among the states within 0.1 eV of the edge, that vertical distance falls to zero.", "The remaining notes are on the crystal's structure and ground state.", "Its volume ends 7% smaller than in the measured structure from which it began. The calculation leaves out thermal and zero-point expansion."], "on_the_method": {"known_error": "We have no test on crystals of molecules or on bands as narrow as its electrons' and holes', whose masses depend strongly on the functional, and whose real carriers often hop as small polarons."}}, "run_times": {"this_property": ["r²SCAN+rVV10 single point with band energies, 6 runs (58 atoms, 3×3×3 k-mesh): from 6 s (bands at 2 k-points) to 36 s (bands at 320 k-points) on 16 vCPUs, summing to 2.2 min.", "BoltzTraP2, band interpolation and Boltzmann transport (58 atoms, 8 bands, 378 irreducible k-points): 7 s on 4 vCPUs (AMD EPYC).", "Together these used 35 vCPU-minutes."]}}